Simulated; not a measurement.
{"film": "amorphous In–Ga–Zn oxide (In:Ga:Zn = 2:1:1)", "defect": "one N in place of an O", "series": "N atoms in place of O in amorphous In–Ga–Zn oxide (In:Ga:Zn = 2:1:1), from site to site", "method": "Plane-wave PAW DFT in our DFT code, at the one k-point (¼, ¼, ¼) and at the film's own fixed lattice. r²SCAN found the structures, with the middle of a smooth cutoff at 330 eV in the searches and then at 540 eV. HSE06, DD-PBE0 and HISS are single points at those structures, at 510 eV. DD-PBE0 has 1/ε∞ = 0.267 of exact exchange, by the film's calculated ε∞, and HISS is a double range-separated hybrid. An even number of electrons was relaxed without spin, and then tested for a lower magnetic state in r²SCAN, but not in the hybrids. \"HSE06, relaxed\" is no single point, but has each structure converged again in HSE06. At each charge DFT relaxed starting structures about the site. Where a first round of those gave a form of the wanted sort, with an even number of electrons, a learned potential proposed more. The lowest form of that sort was taken, which needn't be the lowest in the cell. Where hops were searched, it then settled, step by step, into any lower minimum that it reaches with its charge kept, either over less than 0.2 eV or, if that minimum is no hop away, by a way no higher than its lowest hop. The film wasn't annealed about it. At −1 it's the ion N³⁻ at the chosen O's site, or within 2.5 Å of it. At 0 that N has one hole, and at +1 it's bonded to a neighbouring O, wherever the two then lie. A lone N with two holes, or one that is bonded to several O, wasn't searched. A single hole counts as trapped if two atoms have at least 0.45 of its spin in r²SCAN, by Hirshfeld's moments. r²SCAN tends to spread a hole, and to distort the film too little about it. It may find none where a hybrid would, and the hybrids' single points may bind one too weakly. That, or a missed form, would make the correlation energy U too low. A formation energy has the Fermi level at the same method's conduction edge, counts N from ½N₂ and O from ½O₂ at rest, and has Kumagai and Oba's correction for a charge's images. A level (q/q′) is the Fermi level at which those charges' lowest forms tie. Unless they say otherwise, levels are counted from the same method's conduction edge in the perfect cell, with its atoms at rest, so a positive one is in the band. The valence edge is that cell's highest filled level, and a level under it means that the holes would rather be in the band. Two charges' forms may lie at different places, and what is calculated from both then includes the energy of that move. The edges are from a 2×2×2 mesh through Γ. Electrons that spread over more than a quarter of the atoms are the band's, and give no value. Atoms' charges and spins, lengths and harmonic wavenumbers are r²SCAN's, the last with all but the defect's own atoms held. A free energy adds the ideal gases, those atoms' modes and an O₂'s spin states, less the chosen O's three modes for each O of the film that those atoms include or replace, and no other change in the film's vibrations or edges. To see whether the glass itself had relaxed, each of r²SCAN's forms was undone and relaxed, which can miss a gain. A form one hop away wasn't, and may include one. It's the end of a hop that was recorded, and others may end lower. In, Ga and Zn count as bonded to O, F or N within 2.65, 2.35 and 2.5 Å, and to Cl within 0.35 more. Two anions are bonded within 2.1 Å, or 2.3 with Cl. A metal's count of O leaves out an added O₂. Its bond to O is broken or made if it passes that length by 0.15 Å on both sides. Coordinates are in Å from the middle of the defect's anions, or from the O that has most of a lone hole, as are a form's distances to the chosen site and to other forms. The film's change leaves out any atom that is added or taken out, with its bonds.", "film's_making": "The film is modelled by 8 cubic, periodic and stoichiometric cells of 171 atoms, with no surface and no hydrogen of their own. A learned potential cooled each from a melt, at 10 K/ps from 1,900 to 700 K, at no pressure. r²SCAN relaxed the cells to zero pressure, though a cube keeps a shear stress of about 1 GPa, and aged them: it put a vacancy (neutral, and +2) or a proton at each O, or a hydride beside each metal atom, relaxed, undid that and relaxed again, and kept any form that was over 0.04 eV lower with no O–O or metal–metal bond. A wider search can still find lower ones. A sputtered or ALD film isn't made so, and its structure may differ.", "known_errors": "At 30 sites of ten such defects in three compositions, r²SCAN's search was repeated with up to twice the starts and other random shakes. Of their 55 forms, 51 kept their energy within 0.05 eV. The other four differed by 0.3 to 0.5 eV (20 to 35% of r²SCAN's mean gap), two each way, so a search can miss a lower form. In cells four times as large, relaxed again in r²SCAN at the lower cutoff and with no new search, 55 formation energies moved by 0.13 eV, and 39 levels by 0.12 (root mean squares; both about 9% of that gap). Those of charged added O, of two holes and of two trapped electrons moved by up to 0.5. At the same structures, 16 r²SCAN levels differed in VASP by 0.04 eV, and 47 formation energies by 0.08 (root mean squares; 3 and 6% of that gap). From each method's conduction edge, 27 two-electron levels of added O, and of N, F or Cl in an O's place, lay on average 0.60 eV higher in r²SCAN than in the RPA with G₀W₀'s edge, and 0.42 higher in HSE06 (20 and 14% of G₀W₀'s gap). DD-PBE0's and HISS's differed from the RPA's by 2 and 4% of it (root mean squares).", "lab_check": "No energy or level of this defect in an amorphous film was compared with a measurement, so those and their trends with composition are unchecked. In crystals, the enthalpies of making Zn₃N₂, GaN and InN from their metals' oxides and N₂, with O₂ given off, were compared with measured ones, at 298 K and with r²SCAN's harmonic modes. HSE06's were 8% too low (0.39 eV for each N; a root mean square), which misses our bar of 0.2 eV, DD-PBE0's 8%, r²SCAN's 6% and HISS's 3%. HSE06's changes between metals were off by 22% of the measured changes, within our bar of 50%. In crystalline ZnO, the (0/−1) level's depth under the conduction edge was compared with a measured optical threshold. HSE06's was 45% too shallow (0.95 eV), which misses our bar of 0.3 eV, r²SCAN's 72%, DD-PBE0's 30% and HISS's 27%, though a threshold can overstate a level's depth. There HSE06 puts most of the neutral form's hole on N, as is observed. The level's change between oxides is unchecked. HSE06's gap of amorphous InGaZnO₄ is 21% under measured ones, and DD-PBE0's and HISS's are 8 to 9% over.", "cell": {"atoms": "In36 Ga18 Zn18 O99", "side_Å": 13.0, "film's_density_g/cm³": 6.1}, "site": "cell 4, site 132 (In2Zn2), an O that was chosen at random, apart from its cell's others, though its defect then led to a lower form of the cell", "that_O_in_the_perfect_film": {"its_metals_(and_how_many_O_each_has)": "Zn at 1.92 Å (5 O), Zn at 2.02 Å (4 O), In at 2.09 Å (4 O), In at 2.15 Å (5 O)", "Bader_charge_e": -1.27, "electron's_potential_energy_over_the_mean_at_O_eV": -0.45, "atoms_within_3.5_Å_of_it_xyz": "O 0.00 0.00 0.00; Zn 0.78 1.74 0.18; Zn -1.59 1.05 0.69; In -0.53 -0.52 -1.95; In 1.42 -1.00 1.26; O -1.02 2.38 -0.73; O -0.17 -1.54 2.40; O 2.44 0.82 1.40; O -1.88 -2.35 -0.23; O 0.28 -2.42 -1.95; O -3.20 0.18 0.22; O 0.59 0.82 -3.12; O 2.36 -2.33 0.07; Ga -1.38 -2.69 1.60; O -2.15 0.84 2.58; O 1.98 2.69 -0.97"}, "cell's_gap_eV": {"r²SCAN": 1.18, "HSE06": 2.22, "DD-PBE0": 3.07, "HISS": 3.15, "HSE06, relaxed": 2.28}, "calculated_static_permittivity_in_the_correction": 13.8, "charges": [{"charge": "+1", "starting_structures": "33, of which 1 shared their charge with a band, or had no bond to hold it", "it_is": "N bonded to an O", "bonds": ["O–N at 1.489 Å"], "its_anions": [{"atom": "O", "its_metals_(and_how_many_O_each_has)": "In at 2.17 Å (5 O), In at 2.23 Å (6 O)", "Bader_charge_e": -0.86}, {"atom": "N", "its_metals_(and_how_many_O_each_has)": "Zn at 1.87 Å (3 O), Zn at 1.88 Å (3 O), In at 2.14 Å (3 O)", "Bader_charge_e": -0.85}], "from_the_chosen_site_Å": 2.0, "film's_change": {"furthest_move": "O by 0.70 Å", "move_over_0.5_Å": "1 O and 1 Zn", "bonds_broken": "1 Zn–O", "bonds_made": "1 Zn–O"}, "atoms_within_3.5_Å_xyz": "O -0.21 0.62 -0.35; N 0.21 -0.62 0.35; Zn 1.85 -0.09 1.07; Zn -0.73 -1.06 1.92; In 0.25 -2.09 -1.19; In 1.42 1.14 -1.78; In -0.92 2.57 0.26; O 1.47 -0.89 -2.43; O 2.85 0.99 -0.19; O 1.37 1.52 2.25; O -1.48 -1.50 -2.20; O -2.43 -1.54 1.18; O -0.35 1.41 -2.93; O -2.45 1.78 1.64", "its_own_atoms'_wavenumbers_cm⁻¹": [831, 656, 646, 411, 341, 263], "highest_filled_Kohn–Sham_level,_where_it's_over_the_valence_edge_and_lies_at_the_defect,_from_the_conduction_edge_eV": {"r²SCAN": -0.94, "HSE06": -1.97, "DD-PBE0": -2.82, "HISS": -2.86, "HSE06, relaxed": -1.95}, "formation_energy_eV": {"r²SCAN": 5.29, "HSE06": 5.41, "DD-PBE0": 5.81, "HISS": 6.07, "HSE06, relaxed": 5.43}, "of_which_the_images'_correction_in_r²SCAN_eV": 0.09, "to_add_for_a_free_energy_eV": {"against": "1 bar of N₂ and 0.2 bar of O₂"}}, {"charge": "0", "starting_structures": "8, of which 1 shared their charge with a band, or had no bond to hold it", "its_anions": [{"atom": "N", "its_metals_(and_how_many_O_each_has)": "Zn at 1.90 Å (3 O), Zn at 1.92 Å (3 O), In at 2.10 Å (3 O), In at 2.15 Å (4 O)", "Bader_charge_e": -1.25, "spin": 0.49}], "atoms_with_at_least_0.1_of_the_hole's_spin": [{"atom": "N", "its_metals_(and_how_many_O_each_has)": "Zn at 1.90 Å (3 O), Zn at 1.92 Å (3 O), In at 2.10 Å (3 O), In at 2.15 Å (4 O)", "Bader_charge_e": -1.25, "spin": 0.49, "is_the_defect's_own_atom": true}, {"atom": "O", "its_metals_(and_how_many_O_each_has)": "Ga at 1.88 Å (4 O), Zn at 2.03 Å (5 O), In at 2.11 Å (4 O), Zn at 2.17 Å (3 O)", "Bader_charge_e": -1.26, "spin": 0.12, "from_the_first_Å": 2.64, "is_the_defect's_own_atom": false}], "from_the_chosen_site_Å": 0.12, "film's_change": {"furthest_move": "Zn by 0.91 Å", "move_over_0.5_Å": "1 Zn", "bonds_broken": "2 Zn–O", "bonds_made": "1 Zn–O"}, "atoms_within_3.5_Å_xyz": "N 0.00 0.00 0.00; Zn 0.26 1.86 0.24; Zn -1.49 0.19 1.19; In -0.61 -0.56 -1.93; In 1.43 -1.00 1.25; O -0.41 -1.39 2.21; O -1.12 2.42 -0.98; O 2.54 0.74 1.55; O -1.95 -2.45 -0.18; O 0.20 -2.47 -1.94; O 1.80 2.52 -0.84; O -3.19 0.05 0.36; O 0.51 0.73 -3.16; O 2.29 -2.42 0.13", "formation_energy_eV": {"r²SCAN": 4.56, "HSE06": 4.83, "DD-PBE0": 4.86, "HISS": 5.05, "HSE06, relaxed": 4.8}}, {"charge": "−1", "starting_structures": "22", "it_is": "a nitride ion", "its_anions": [{"atom": "N", "its_metals_(and_how_many_O_each_has)": "Zn at 1.86 Å (2 O), Zn at 1.88 Å (3 O), In at 2.06 Å (3 O), In at 2.08 Å (4 O)", "Bader_charge_e": -1.5}], "from_the_chosen_site_Å": 0.09, "film's_change": {"furthest_move": "Zn by 0.77 Å", "move_over_0.5_Å": "1 Zn", "bonds_broken": "2 Zn–O"}, "atoms_within_3.5_Å_xyz": "N 0.00 0.00 0.00; Zn -1.51 0.32 1.04; Zn 0.38 1.84 0.07; In -0.55 -0.48 -1.93; In 1.39 -0.99 1.20; O -0.20 -1.63 2.39; O -1.10 2.47 -1.06; O 2.58 0.73 1.46; O -1.95 -2.46 -0.18; O 0.21 -2.44 -1.99; O -3.23 0.09 0.28; O 2.33 -2.38 0.06; O 1.87 2.63 -0.99; O 0.49 0.79 -3.26", "its_own_atoms'_wavenumbers_cm⁻¹": [684, 654, 564], "highest_filled_Kohn–Sham_level,_where_it's_over_the_valence_edge_and_lies_at_the_defect,_from_the_conduction_edge_eV": {"r²SCAN": -0.67, "HSE06": -1.65, "DD-PBE0": -2.48, "HISS": -2.46, "HSE06, relaxed": -1.69}, "formation_energy_eV": {"r²SCAN": 3.93, "HSE06": 3.71, "DD-PBE0": 3.36, "HISS": 3.45, "HSE06, relaxed": 3.67}, "of_which_the_images'_correction_in_r²SCAN_eV": 0.12, "to_add_for_a_free_energy_eV": {"against": "1 bar of N₂ and 0.2 bar of O₂", "100 °C": -0.04}}], "between_the_charges'_forms_in_r²SCAN_Å": {"+1 and 0": 2.0, "+1 and −1": 2.0, "0 and −1": 0.1}, "levels_from_the_conduction_edge_eV": {"(+1/−1)": {"r²SCAN": -0.68, "HSE06": -0.85, "DD-PBE0": -1.23, "HISS": -1.31, "HSE06, relaxed": -0.88}, "(+1/0)": {"r²SCAN": -0.72, "HSE06": -0.59, "DD-PBE0": -0.95, "HISS": -1.01, "HSE06, relaxed": -0.62}, "(0/−1)": {"r²SCAN": -0.63, "HSE06": -1.12, "DD-PBE0": -1.5, "HISS": -1.6, "HSE06, relaxed": -1.13}}, "those_levels_over_the_valence_edge_eV": {"(+1/−1)": {"r²SCAN": 0.51, "HSE06": 1.37, "DD-PBE0": 1.85, "HISS": 1.84, "HSE06, relaxed": 1.4}, "(+1/0)": {"r²SCAN": 0.46, "HSE06": 1.63, "DD-PBE0": 2.12, "HISS": 2.14, "HSE06, relaxed": 1.66}, "(0/−1)": {"r²SCAN": 0.55, "HSE06": 1.1, "DD-PBE0": 1.57, "HISS": 1.55, "HSE06, relaxed": 1.15}}, "correlation_energy_U,_the_second_electron's_level_less_the_first's_eV": {"r²SCAN": 0.09, "HSE06": -0.53, "DD-PBE0": -0.56, "HISS": -0.59, "HSE06, relaxed": -0.51}, "stablest_of_these_charges_at_the_conduction_edge,_before_any_hop": {"r²SCAN": "−1", "HSE06": "−1", "DD-PBE0": "−1", "HISS": "−1", "HSE06, relaxed": "−1"}, "those_methods_agree_on_it": true, "notes": ["Adding this defect and undoing it lowered the cell by 1.02 eV in r²SCAN, so the search began again from the lower cell, in which the chosen O may have moved, and all values are counted from that."], "note_on_the_runs": "A run of rough relaxations has up to four, with the time of all and the steps of the longest.", "run_times": ["rough r²SCAN relaxations of a search, in our DFT code, 75 runs (171 atoms): 61 to 1,652 s each on 4 vCPUs (AMD EPYC, Intel Xeon).", "relaxations with a learned potential, and not DFT, 6 runs (171 atoms): 3 to 10 s each on one shared H100.", "r²SCAN relaxation and single point, in our DFT code, 8 runs (171 atoms): 179 to 608 s each on 8 vCPUs (AMD EPYC, Intel Xeon).", "single points in HSE06, DD-PBE0, HISS, with the search for lower states, in our DFT code, 4 runs (171 atoms): 55 to 117 s each on one H100.", "HSE06 relaxation and single point, in our DFT code, 4 runs (171 atoms): 23 to 55 s each on one H100.", "r²SCAN force constants by finite differences, in our DFT code, 3 runs (171 atoms): 237 to 599 s each on 8 vCPUs (AMD EPYC, Intel Xeon).", "the molecule N₂ in each method, with its modes, in our DFT code (2 atoms): 489 s on 8 vCPUs (Intel Xeon).", "the molecule O₂ in each method, in our DFT code (2 atoms): 291 s on 8 vCPUs (AMD EPYC).", "rough r²SCAN relaxations of a search, in our DFT code (171 atoms): 51 s on 8 vCPUs (AMD EPYC).", "single points in r²SCAN, HSE06, DD-PBE0, HISS, with the search for lower states, in our DFT code (171 atoms): 135 s on one H100.", "single points in HSE06, with the search for lower states, in our DFT code (171 atoms): 40 s on one H100.", "r²SCAN relaxation and single point, in our DFT code (171 atoms): 14 s on one H200."]}